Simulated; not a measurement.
{"material": "amorphous SiO₂/largely crystalline HfO₂ with an oxide layer of 75% Ge and 25% B", "family": "dipole layers between amorphous silica and largely crystalline hafnia", "design": {"dopant": "Ge", "codopant": "B", "share": 25}, "added_cations_1e14_per_cm2": {"B": 1.81, "Ge": 5.44}, "method": "Learned potentials made this structure. NEP89 quenched the two films, and PET-MAD relaxed them, and then, with every mass set to 25 u, melted the middle of the stack at 5000 K, held it at 3200 K for 4.5 ps, cooled it to 1400 K in 9 ps and then to 100 K, and relaxed it. r²SCAN at 500 eV (PAW, Γ point, dipole correction) then relaxed it for up to 12 steps, towards 0.12 eV/Å. Atoms tagged 0 stayed where the potentials put them, and those tagged 2 moved as one body. The undoped stacks' and crystalline oxides' values were calculated beforehand in the DFT code, with the same PAW files. A threshold shift is the vacuum step of a blank, which is the same stack with a layer of HfO₂, less this stack's.", "check_against_measurements": "This method missed its check: for six elements, differences between mean shifts were 0.32 V off, where 0.25 was allowed and predicting no change gives 0.44. That supports a large change's direction, and not its size. The other quantities are unchecked. No measured shift was compared for B. No measured shift was compared for Ge.", "limits": "There is no silicon channel, gate metal or fixed charge, and the layer was put at the interface by hand. The potentials have no explicit long-range electrostatics. PET-MAD's energies favour large dipoles more than r²SCAN's do, so it probably exaggerates differences between layers. The slab's free faces can set its gap. The melt's height is fixed by an assumed volume for each oxide, which the added thickness mostly repeats.", "note": "This is one small glass. Its step scatters from glass to glass by 0.6 to 1.2 V, depending on the layer, so only the mean of many is a prediction. A state's shares are as the DFT code divides it among the atoms, and another division would give other shares.", "zero_of_the_shifts": "The blank only adds HfO₂ to HfO₂, which should shift nothing, yet its vacuum step lies 0.26 ± 0.05 V from that of the stack with no layer, for an unknown cause. So the zero of these shifts is unsure by about that much, and those from the blank were mostly more negative than the measured ones. This layer's mean shift is negative from the blank and positive from the stack with no layer, so the calculation doesn't show which way it moves a threshold.", "threshold_shift_of_all_cells_V": {"mean": -0.161, "standard_error": 0.087, "cells": 124, "mean_from_the_stack_with_no_layer": 0.099}, "r2SCAN": {"vacuum_step_hafnia_less_silica_eV": -0.74, "slab_gap_eV": 3.169, "highest_filled_state_shares": {"Si": 0.0, "O": 0.96, "Hf": 0.04, "Ge": 0.0, "B": 0.0}, "lowest_empty_state_shares": {"Si": 0.06, "O": 0.53, "Hf": 0.06, "Ge": 0.34, "B": 0.01}, "threshold_shift_V": -0.733, "largest_force_left_eV_per_angstrom": 0.35, "dopants": {"B": {"effective_coordination_number": 2.99, "oxygen_bond_angstrom": 1.368, "share_of_its_oxygens_on_Si": 0.2, "share_of_its_oxygens_on_Hf": 0.4}, "Ge": {"effective_coordination_number": 3.97, "oxygen_bond_angstrom": 1.758, "share_of_its_oxygens_on_Si": 0.48, "share_of_its_oxygens_on_Hf": 0.33}}, "Si_O_Si_bridges": 42, "oxygens_on_one_Si": 12, "O_O_bonds": 0}, "structure_from_the_learned_potentials": {"cell_angstrom": [10.5, 10.5, 29.0], "elements": "Si Si O O O O O Si O O Si O O O Si O O O Si O O Si Si O O O O Si O O O O Si O Si O Si O Si O O O O O Si O Si Si Si O O Si Si O O O O O O Si O O O O O Si O Si Si O Si O O O O Hf O Hf Hf Hf O O O O O O Hf Hf Hf O O O Hf Hf Hf O O O O O Hf O O O O Hf Hf O O Hf O Hf O O O Hf Hf O O O Hf Hf O O Hf O Hf Hf O Hf O Hf O O O O O O O O O O O O Ge B Ge O O Ge O O Ge O Ge Ge O O O O O O O B O O O", "tags": "00011101010000001100100100011011000111101101111110000000010110110001011022212212211211211212211211212222111122221212121212111122212211111111222211111111111111111111111", "positions_angstrom": [[7.484, 8.54, 6.183], [7.099, 0.85, 6.172], [1.597, 6.34, 5.841], [4.109, 8.432, 12.789], [4.818, 6.433, 10.98], [6.796, 7.089, 12.447], [4.735, 9.194, 8.85], [3.125, 9.304, 11.768], [6.748, 2.186, 5.306], [5.98, 1.93, 11.662], [2.865, 2.581, 6.308], [6.34, 3.605, 7.416], [8.898, 7.745, 6.23], [1.711, 3.65, 5.872], [1.023, 4.974, 6.483], [5.766, 0.5, 7.072], [2.196, 6.144, 11.581], [8.219, 4.12, 12.528], [5.43, 6.338, 5.947], [4.28, 2.982, 5.668], [4.375, 2.257, 13.964], [6.027, 9.98, 8.322], [9.657, 0.68, 8.002], [9.896, 2.7, 11.244], [5.428, 6.012, 7.562], [2.886, 7.628, 7.798], [1.308, 4.886, 8.085], [3.581, 5.378, 11.179], [10.234, 5.838, 10.685], [9.919, 5.189, 6.291], [6.358, 0.311, 9.687], [0.27, 4.706, 12.889], [6.574, 5.019, 8.199], [10.076, 2.051, 8.796], [5.82, 3.424, 5.875], [1.667, 3.025, 10.059], [5.679, 0.417, 11.169], [3.749, 4.347, 12.45], [0.64, 6.034, 12.027], [6.456, 7.503, 5.517], [4.073, 0.108, 11.382], [8.09, 7.234, 10.101], [7.07, 8.876, 7.731], [0.196, 7.345, 12.866], [3.31, 3.473, 13.76], [1.889, 2.738, 13.49], [9.711, 3.502, 12.608], [0.165, 8.967, 13.002], [10.187, 9.85, 10.46], [3.097, 2.569, 7.908], [2.08, 8.963, 5.712], [1.762, 10.338, 6.542], [2.645, 7.499, 6.193], [8.332, 1.097, 7.192], [2.472, 10.2, 7.986], [7.482, 9.965, 5.372], [10.321, 6.966, 8.242], [2.747, 8.712, 10.287], [4.007, 6.961, 5.504], [9.719, 7.071, 9.781], [1.801, 4.458, 17.844], [2.395, 1.121, 5.788], [9.243, 10.138, 9.174], [3.477, 4.669, 9.704], [0.201, 0.15, 6.872], [9.241, 6.435, 7.12], [7.943, 5.784, 7.812], [0.396, 2.081, 10.174], [3.154, 8.936, 8.72], [0.134, 8.327, 10.246], [2.389, 3.818, 8.855], [5.884, 4.93, 5.219], [5.682, 4.166, 21.764], [5.684, 7.667, 21.758], [8.21, 0.673, 21.958], [8.238, 5.408, 18.494], [8.207, 7.671, 21.955], [4.426, 0.666, 23.342], [5.396, 3.959, 19.577], [9.675, 4.169, 23.354], [2.956, 7.663, 21.949], [9.763, 2.329, 13.76], [1.833, 5.879, 20.122], [0.435, 0.679, 21.76], [6.243, 4.085, 13.74], [4.508, 5.939, 19.895], [4.427, 4.164, 23.347], [8.046, 10.197, 14.633], [5.079, 9.226, 17.237], [5.716, 2.418, 23.721], [6.954, 9.522, 20.154], [0.431, 4.167, 21.77], [9.676, 7.67, 23.342], [9.04, 2.376, 17.068], [0.629, 4.257, 19.567], [3.276, 2.412, 23.776], [1.576, 9.418, 20.198], [8.231, 3.789, 15.969], [0.467, 9.421, 23.704], [9.159, 1.167, 18.812], [1.844, 9.417, 22.237], [0.434, 7.665, 21.76], [2.96, 0.67, 21.951], [3.277, 9.414, 23.762], [7.084, 6.155, 20.021], [0.468, 0.524, 19.568], [0.556, 7.71, 19.582], [1.382, 0.483, 14.971], [8.526, 5.925, 23.775], [9.679, 0.67, 23.345], [5.686, 0.677, 21.762], [1.84, 2.417, 22.25], [6.485, 9.843, 12.12], [5.715, 9.418, 23.709], [4.282, 4.494, 17.714], [7.092, 5.919, 22.247], [5.352, 0.832, 19.719], [8.207, 4.17, 21.967], [1.307, 0.318, 17.834], [3.277, 5.919, 23.773], [5.721, 7.628, 19.613], [7.094, 9.421, 22.246], [4.191, 2.367, 19.479], [6.845, 4.058, 18.291], [8.013, 9.936, 18.442], [6.68, 2.333, 20.193], [4.424, 7.664, 23.337], [1.839, 5.914, 22.249], [8.528, 9.42, 23.773], [3.121, 6.124, 18.43], [0.466, 5.921, 23.721], [7.092, 2.42, 22.252], [3.236, 1.949, 16.679], [4.591, 7.343, 17.754], [1.246, 2.39, 20.04], [3.098, 4.306, 15.165], [8.445, 0.343, 16.442], [4.532, 9.432, 19.176], [9.525, 3.769, 18.466], [3.534, 9.776, 16.195], [8.528, 2.419, 23.781], [5.715, 5.918, 23.714], [0.468, 2.416, 23.724], [2.956, 4.166, 21.964], [5.849, 8.473, 13.036], [8.214, 5.145, 15.708], [0.756, 2.063, 14.625], [7.977, 5.553, 14.42], [9.713, 9.125, 19.106], [3.052, 3.646, 16.817], [9.868, 6.016, 19.555], [6.913, 8.298, 17.906], [6.617, 6.423, 10.812], [6.174, 0.41, 17.88], [2.313, 0.455, 16.46], [5.997, 2.389, 13.352], [6.461, 8.908, 14.656], [0.311, 2.594, 16.235], [6.599, 4.946, 9.823], [1.701, 7.452, 18.042], [8.442, 6.076, 16.664], [0.811, 0.532, 10.468], [1.71, 9.447, 12.603], [7.482, 4.614, 13.575], [9.828, 9.344, 14.335], [9.622, 9.78, 11.973], [7.136, 1.338, 14.12]]}, "structure_after_r2SCAN": {"cell_angstrom": [10.5, 10.5, 29.0], "elements": "Si Si O O O O O Si O O Si O O O Si O O O Si O O Si Si O O O O Si O O O O Si O Si O Si O Si O O O O O Si O Si Si Si O O Si Si O O O O O O Si O O O O O Si O Si Si O Si O O O O Hf O Hf Hf Hf O O O O O O Hf Hf Hf O O O Hf Hf Hf O O O O O Hf O O O O Hf Hf O O Hf O Hf O O O Hf Hf O O O Hf Hf O O Hf O Hf Hf O Hf O Hf O O O O O O O O O O O O Ge B Ge O O Ge O O Ge O Ge Ge O O O O O O O B O O O", "tags": "00011101010000001100100100011011000111101101111110000000010110110001011022212212211211211212211211212222111122221212121212111122212211111111222211111111111111111111111", "positions_angstrom": [[7.484, 8.54, 6.183], [7.099, 0.85, 6.172], [1.597, 6.34, 5.841], [4.457, 8.541, 12.777], [4.882, 6.579, 10.801], [6.919, 7.124, 12.401], [4.735, 9.194, 8.85], [3.416, 9.334, 11.745], [6.748, 2.186, 5.306], [6.3, 2.012, 11.521], [2.865, 2.581, 6.308], [6.34, 3.605, 7.416], [8.898, 7.745, 6.23], [1.711, 3.65, 5.872], [1.023, 4.974, 6.483], [5.766, 0.5, 7.072], [2.303, 6.027, 11.505], [8.418, 3.831, 12.796], [5.43, 6.338, 5.947], [4.28, 2.982, 5.668], [4.678, 2.221, 13.657], [6.027, 9.98, 8.322], [9.657, 0.68, 8.002], [9.962, 2.675, 11.254], [5.428, 6.012, 7.562], [2.886, 7.628, 7.798], [1.308, 4.886, 8.085], [3.737, 5.425, 11.026], [10.283, 5.854, 10.708], [9.919, 5.189, 6.291], [6.473, 0.334, 9.606], [0.381, 4.634, 12.88], [6.574, 5.019, 8.199], [10.076, 2.051, 8.796], [5.82, 3.424, 5.875], [1.698, 3.057, 10.044], [5.901, 0.5, 11.112], [4.117, 4.385, 12.216], [0.765, 5.952, 12.007], [6.456, 7.503, 5.517], [4.305, 0.16, 11.322], [8.16, 7.286, 10.056], [7.07, 8.876, 7.731], [0.456, 7.293, 12.86], [3.716, 3.525, 13.54], [2.214, 2.947, 13.392], [9.94, 3.317, 12.723], [0.536, 8.902, 13.024], [10.26, 9.858, 10.506], [3.097, 2.569, 7.908], [2.08, 8.963, 5.712], [1.762, 10.338, 6.542], [2.645, 7.499, 6.193], [8.332, 1.097, 7.192], [2.472, 10.2, 7.986], [7.482, 9.965, 5.372], [10.321, 6.966, 8.242], [2.861, 8.731, 10.312], [4.007, 6.961, 5.504], [9.783, 7.087, 9.795], [2.889, 4.511, 17.584], [2.395, 1.121, 5.788], [9.3, 10.153, 9.222], [3.567, 4.694, 9.57], [0.201, 0.15, 6.872], [9.241, 6.435, 7.12], [7.943, 5.784, 7.812], [0.439, 2.089, 10.153], [3.154, 8.936, 8.72], [0.21, 8.342, 10.253], [2.416, 3.834, 8.832], [5.884, 4.93, 5.219], [6.778, 4.262, 21.415], [6.78, 7.763, 21.409], [9.305, 0.769, 21.61], [9.364, 5.571, 18.17], [9.302, 7.767, 21.606], [5.521, 0.762, 22.993], [6.562, 4.046, 19.201], [10.771, 4.265, 23.004], [4.051, 7.759, 21.6], [10.27, 1.964, 13.675], [2.925, 5.989, 19.776], [1.53, 0.775, 21.411], [6.42, 4.176, 13.785], [5.599, 6.017, 19.524], [5.522, 4.26, 22.998], [8.749, 10.504, 14.344], [6.157, 9.292, 16.809], [6.811, 2.514, 23.372], [8.054, 9.622, 19.803], [1.527, 4.262, 21.422], [10.771, 7.766, 22.993], [9.606, 2.59, 16.998], [1.704, 4.35, 19.256], [4.372, 2.508, 23.427], [2.647, 9.543, 19.855], [9.254, 3.915, 15.492], [1.563, 9.517, 23.356], [10.141, 1.232, 18.542], [2.939, 9.513, 21.888], [1.529, 7.761, 21.411], [4.055, 0.765, 21.602], [4.372, 9.51, 23.414], [8.119, 6.153, 19.652], [1.498, 0.641, 19.234], [1.691, 7.842, 19.217], [2.29, 0.586, 14.742], [9.621, 6.02, 23.426], [10.774, 0.766, 22.996], [6.782, 0.772, 21.413], [2.935, 2.512, 21.901], [6.767, 9.933, 12.01], [6.81, 9.513, 23.36], [5.396, 4.565, 17.309], [8.187, 6.015, 21.898], [6.385, 0.903, 19.39], [9.302, 4.266, 21.618], [2.369, 0.387, 17.542], [4.372, 6.015, 23.424], [6.765, 7.748, 19.25], [8.19, 9.517, 21.896], [5.303, 2.522, 19.164], [8.071, 4.013, 17.835], [9.089, 9.99, 18.093], [7.77, 2.42, 19.823], [5.52, 7.76, 22.988], [2.935, 6.01, 21.9], [9.624, 9.516, 23.424], [4.21, 6.192, 18.077], [1.561, 6.017, 23.372], [8.187, 2.516, 21.903], [4.291, 2.0, 16.454], [5.658, 7.445, 17.393], [2.317, 2.483, 19.696], [3.768, 4.368, 14.939], [9.218, 0.589, 16.129], [5.619, 9.487, 18.871], [10.556, 3.895, 18.25], [4.545, 9.861, 15.874], [9.623, 2.515, 23.432], [6.811, 6.014, 23.365], [1.563, 2.512, 23.375], [4.051, 4.261, 21.615], [6.21, 8.624, 13.04], [9.018, 5.26, 15.4], [1.328, 2.015, 14.576], [8.211, 5.68, 14.344], [10.792, 9.193, 18.719], [4.09, 3.694, 16.534], [10.974, 6.172, 19.174], [7.979, 8.355, 17.578], [6.678, 6.507, 10.758], [7.17, 0.49, 17.562], [3.334, 0.543, 16.149], [6.348, 2.49, 13.212], [7.066, 9.115, 14.562], [0.945, 2.558, 16.154], [6.646, 4.977, 9.829], [2.826, 7.541, 17.682], [9.464, 6.164, 16.31], [0.87, 0.548, 10.471], [2.01, 9.434, 12.575], [7.7, 4.612, 13.677], [10.438, 9.376, 14.42], [9.832, 9.742, 12.094], [7.467, 1.455, 14.001]]}, "run_times": ["melt and quench of 2 cells with the learned potential PET-MAD, 64 runs (167 atoms): 2,628 to 5,734 s each on 4 vCPUs (AMD EPYC, Intel Xeon).", "r²SCAN relaxation, 127 runs (167 atoms): 89 to 947 s each on 16 vCPUs (AMD EPYC, Intel Xeon).", "HSE06 single point, 4 runs (167 atoms): 550 to 1,149 s each on 16 vCPUs (AMD EPYC, Intel Xeon)."]}